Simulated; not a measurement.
{"formula": "SrCaTeSe", "space_group": "R3m", "property": "point defect", "of": {"defect": "Te vacancy"}, "method": {"name": "HSE06 supercell at one k-point, with the atoms held where r²SCAN+rVV10 left them after a search in PBEsol, and corrected for its size", "program": "VASP 6.6.1, with our DFT code for the band gap and the permittivities, and pydefect 0.10.1 for the correction", "known_error": "Seven anion vacancies' levels were 0.5 eV from measured ones on average."}, "notes": ["Charges from +2 to 0 were calculated, in a supercell of 48 atoms whose images lie 11.8 Å apart. There, at one mean-value k-point, away from Γ, VASP relaxed seven defect structures with PBEsol, and then, with r²SCAN+rVV10, the best at each charge that the defect held. A relaxation stops, often at its first step in the second functional, once it is predicted to gain under 4 meV more in the first or 8 meV in the second, and that gain is counted. One that runs out of steps may have up to 50 meV left. The size correction (after Kumagai and Oba) uses a static permittivity of 10.8 to 10.9 by axis.", "The remaining notes are on the crystal's structure and ground state.", "The gap in r²SCAN+rVV10 is typically 20 to 30% too narrow, by our tests.", "With spin–orbit coupling a gap in r²SCAN+rVV10 is usually too narrow, so it needn't be nearer the real one than the gap without."], "caution": "Some of these results are doubtful; see the notes after them.", "structure": {"cell": {"a": 4.442, "c": 21.86}, "sites": [["Sr", "3a", 0, 0, 0], ["Ca", "3a", 0, 0, 0.4895], ["Te", "3a", 0, 0, 0.2401], ["Se", "3a", 0, 0, 0.7486]], "relaxed_in": "r²SCAN+rVV10", "starting_structure": "a calculated one from the Alexandria database"}, "values": {"host_band_gap_eV": 2.41, "stable_charges": [2, 1, 0], "further_charges_may_be_stable": true, "transition_levels": [{"charges": "+2/+1", "above_valence_band_eV": 1.26, "below_conduction_band_eV": 1.15}, {"charges": "+1/0", "above_valence_band_eV": 2.09, "below_conduction_band_eV": 0.32}]}, "ground_state": {"method": "r²SCAN+rVV10", "program": "our DFT code", "energy_above_hull_meV_per_atom": 42, "magnetic_order": "none"}, "notes_on_the_results": {"notes": ["VASP then ran HSE06 on three of the defect's structures and on the perfect cell, with the atoms held. Those are the states that were stable in r²SCAN or might become so, and the hybrid hasn't tested any other charge. The valence-band top is the perfect cell's highest level, moved by r²SCAN's step from its k-point to the true top, and the gap of 2.4 eV is HSE06's by our DFT code. These values leave out spin–orbit coupling, which narrows the ground state's gap by 0.24 eV.", "As the Fermi level rises through the gap, the defect's charge goes from +2 to +1, then 0. (+2/+1) lies 1.26 eV above the valence-band top and 1.15 eV below the conduction-band bottom. (+1/0) lies 2.09 eV above the valence-band top and 0.32 eV below the conduction-band bottom. No negative state was found to be stable in the gap.", "Counting from the valence-band top, the study from r²SCAN+rVV10's energies, in the same gap, has (+2/+1) at 1.13 eV; (+1/0) at 2.08 eV.", "At a charge of +2, its 3 nearest Ca (at first 3.15 Å away) move about 0.25 Å outwards, and its 3 nearest Sr (at first 3.28 Å away) move about 0.2 Å outwards. At a charge of +1, with one unpaired electron and 59% of the atoms' spin on three Sr and three Ca, its 3 nearest Ca (at first 3.15 Å away) move about 0.1 Å outwards, and its 3 nearest Sr (at first 3.28 Å away) move by under 0.05 Å on average. At a charge of 0, its 3 nearest Ca (at first 3.15 Å away) move about 0.1 Å inwards, and its 3 nearest Sr (at first 3.28 Å away) move about 0.1 Å inwards.", "No run was made at a negative charge, since the search stops where PBEsol shows no level of the defect's own for more electrons, so such a state isn't ruled out.", "HSE06 often makes so wide a gap too narrow, by a few tenths of an eV or, in the widest, by over 2 eV, so levels may lie further from one edge or both than is given, and one just inside the true gap may be missed."]}, "run_times": {"this_property": ["Our DFT code, r²SCAN single point, 2 runs (4 atoms): 6 s (108 k-points) and 10 s (338 k-points) on 4 vCPUs (AMD EPYC).", "Our DFT code, r²SCAN single point with band energies, 2 runs (4 atoms, 108 k-points): 8 s (bands at 8 k-points) and 13 s (bands at 69 k-points) on 4 vCPUs (AMD EPYC).", "Our DFT code, HSE06 single point (4 atoms, 108 k-points): 14 s on 16 vCPUs (AMD EPYC).", "Our DFT code, r²SCAN single point with band energies (4 atoms, 196 k-points, bands at 4 k-points): 7 s on 4 vCPUs (AMD EPYC).", "Our DFT code, r²SCAN DFPT Γ-point phonons, permittivity and Born charges with their ground state (4 atoms, 108 k-points, further k-points of its own for the field's response): 47 s on 4 vCPUs (AMD EPYC).", "pydefect, finite-size charge corrections, 8 runs: 2 to 3 s each on 4 vCPUs, summing to 18 s.", "Its runs, timed or not, include those on the perfect crystal, and the semilocal search for the defect's structures."]}}